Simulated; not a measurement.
{"formula": "V3MoFe2", "space_group": "P4/mmm", "property": "magnetic ground state among collinear orders", "method": {"name": "r²SCAN", "program": "dft", "known_error": "On metals of V to Ni other than oxides and halides in our tests, it told rightly whether a magnet has a net moment or is an antiferromagnet in 82 of 96, made strong magnets' net moments 14% too large on average, and gave moments to 13 of 22 that have no magnetic order. Its competing phases and elements may have used any of our builds. Put on one zero, their energies agreed within 0.13 meV per atom in nine of ten, but about one magnetic run in fifty ended in another state."}, "notes": ["The moments are spins alone, and a site's is that within a sphere whose radius is about 0.4 of its atom's shortest bond.", "A label such as V1 counts that element's sites, in the structure's order.", "The polarisation is averaged over about 0.1 eV.", "Moments that are too large can reverse the polarisation's sign, as they do in iron.", "r²SCAN puts the magnetic metals Cr, Fe and Co too low in energy beside many of their compounds, so one that has been made can seem unstable, most of all where that element is among its competing phases.", "In our tests r²SCAN made most magnetic metals' net moments too large, a few by over half. A weak moment can be several times too large, and even a large one may not be real."], "caution": "Some of these results are doubtful; see the notes after them.", "values": {"magnetic_order": "ferrimagnetic", "kind_of_order_is_decided_in_this_method": true, "net_moment_μB_per_formula_unit": 1.55, "magnetisation_T": 0.23, "site_moments_μB": {"V1": -1.48, "V2": -0.81, "Mo": 0.41, "Fe": 2.5}, "spin_polarisation_at_fermi_level_percent": 23, "list_of_orders": [{"order": "the ground state's order (spins opposed in all of the Fe–V1 pairs at 2.57 Å, all of the Fe–V2 pairs at 2.58 Å, none of the Fe–Fe pairs at 2.88 Å, none at 3.01 Å, none of the V2–V2 pairs at 3.01 Å and none of the Fe–Fe pairs at 5.95 Å)", "energy_meV_per_magnetic_atom": 0}, {"order": "spins opposed in all of the Fe–V1 pairs at 2.57 Å, all of the Fe–V2 pairs at 2.58 Å, none of the Fe–Fe pairs at 2.88 Å, none at 3.01 Å, 1/5 of the V2–V2 pairs at 3.01 Å and all of the Fe–Fe pairs at 5.95 Å", "energy_meV_per_magnetic_atom": 16.6}, {"order": "spins opposed in all of the Fe–V2 pairs at 2.58 Å, all of the Fe–Fe pairs at 2.88 Å, none at 3.01 Å, 1/5 of the V2–V2 pairs at 3.01 Å and all of the Fe–Fe pairs at 5.95 Å (0.8 μB on only 2/3 of the V)", "energy_meV_per_magnetic_atom": 69}]}, "structure": {"cell": {"a": 3.003, "c": 8.833}, "sites": [["V", "1a", 0, 0, 0], ["V", "2g", 0, 0, 0.329], ["Mo", "1d", 0.5, 0.5, 0.5], ["Fe", "2h", 0.5, 0.5, 0.163]], "relaxed_in": "r²SCAN", "starting_structure": "a calculated one from the Alexandria database"}, "ground_state": {"method": "r²SCAN", "program": "dft", "energy_above_hull_meV_per_atom": 57}, "notes_on_the_results": {"notes": ["By their coarse meshes of k-points, the list's energies can be several meV off.", "Spins are opposed in all of the Fe–V1 pairs at 2.57 Å and in all of the Fe–V2 pairs at 2.58 Å.", "This is the lowest state found from 31 collinear starts. The list's distances and energies, per V or Fe atom, are from rougher runs with fewer k-points, on the structure relaxed from parallel spins. Some spins of a parallel start turned over by themselves, so there is no relaxed parallel state to compare with. The list leaves out further states, from +97 up."]}}